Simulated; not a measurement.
{"formula": "RbLiS", "space_group": "P4/nmm", "property": "dielectric response", "method": {"name": "r²SCAN perturbation theory, at 0 K", "program": "dft", "known_error": "In our tests against measurements, in r²SCAN, electronic permittivities of main-group and closed-shell compounds were typically 4% too high (65 crystals), and static ones under 20 were 4% off (85, mostly measured at room temperature)."}, "notes": ["The indices and the reflectance, at normal incidence, hold well below the gap and above the vibrations, and the polarisability is by Clausius and Mossotti's relation. A single permittivity is a mean over directions, and the single index and the reflectance follow from the mean electronic permittivity. The principal indices are listed lowest first, and the birefringence is their spread.", "Tensors have x along a and y in the plane of a and b, and a Born tensor is that of the atom at its site's listed position, with a row for each direction of the field.", "The listed frequencies are harmonic, at Γ and transverse, with each degenerate set given once. Stability away from Γ wasn't calculated.", "The remaining notes are on the crystal's structure and ground state.", "The gap in r²SCAN is typically 20 to 30% too narrow, by our tests."], "caution": "The crystal's structure or ground state is in some doubt; see the notes after the results.", "values": {"static_permittivity": 7.93, "electronic_permittivity": 3.51, "ionic_permittivity": 4.42, "refractive_index": 1.87, "principal_refractive_indices": [1.85, 1.883, 1.883], "birefringence": 0.033, "reflectance_below_the_gap": 0.092, "electronic_polarisability_Å3_per_formula_unit": 7.68, "static_permittivity_tensor": [[8.0, 0, 0], [0, 8.0, 0], [0, 0, 7.78]], "electronic_permittivity_tensor": [[3.55, 0, 0], [0, 3.55, 0], [0, 0, 3.42]], "born_charges_e": [{"site": "Rb", "mean": 1.12, "tensor": [[1.1, 0, 0], [0, 1.1, 0], [0, 0, 1.17]]}, {"site": "Li", "mean": 0.93, "tensor": [[1.05, 0, 0], [0, 1.05, 0], [0, 0, 0.7]]}, {"site": "S", "mean": -2.06, "tensor": [[-2.15, 0, 0], [0, -2.15, 0], [0, 0, -1.87]]}], "infrared_active_frequencies_cm-1": [124, 128, 279, 393], "permittivity_that_each_adds": [1.29, 1.35, 1.62, 0.17], "other_optical_frequencies_cm-1": [74, 89, 187, 203, 310, 324], "highest_polar_longitudinal_frequency_cm-1": 424}, "structure": {"origin_choice": 2, "cell": {"a": 4.41, "c": 7.266}, "sites": [["Rb", "2c", 0.25, 0.25, 0.3407], ["Li", "2a", 0.75, 0.25, 0], ["S", "2c", 0.25, 0.25, 0.8247]], "relaxed_in": "r²SCAN", "starting_structure": "a measured one from the Crystallography Open Database"}, "ground_state": {"method": "r²SCAN", "program": "dft", "energy_above_hull_meV_per_atom": 0, "magnetic_order": "none"}, "notes_on_the_results": {"notes": ["Of the 4.42 that the ions add to the mean permittivity, 1.62 comes from the vibration at 279 cm⁻¹ (kinetic energy 83% Li and 17% S), 1.35 from that at 128 cm⁻¹ (57% S, 31% Rb and 12% Li) and 1.29 from that at 124 cm⁻¹ (66% S and 30% Rb). The polar vibrations' mean frequency, weighted by what each adds and taken over inverse squares, is 153 cm⁻¹.", "The lowest optical vibration's kinetic energy is 96% Rb, and the highest one's 91% Li.", "The structure's symmetry forbids piezoelectricity.", "The remaining notes are on the crystal's structure and ground state.", "Learned potentials relaxed some other structures of this formula and put them higher, and DFT didn't calculate them, so one may still be lower."]}, "run_times": {"this_property": ["r²SCAN DFPT Γ-point phonons, permittivity and Born charges with their ground state (6 atoms, 64 k-points, further k-points of its own for the field's response): 15 s on 4 vCPUs (AMD EPYC)."]}}